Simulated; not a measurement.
{"title": "Selective deposition: a molecule's loss from a full layer of BuSH [butanethiol] on amorphous Ta₂O₅ with 4.7 OH per nm², by H₂O [water]", "notation": "A star marks what is bound to the surface. Where an atom or a bond is called the face's, it may be the layer's.", "scope": "Only a few sorts of loss were searched, and “the by-product” is whatever leaves the layer. No other isomer of what leaves was searched.", "series": [{"series": "Selective deposition: a molecule's loss from a layer of BuSH [butanethiol] on each surface, by H₂O [water]", "what_changes": "the surface"}, {"series": "Selective deposition: a molecule's loss from a layer of each inhibitor on amorphous Ta₂O₅ with 4.7 OH per nm², by H₂O [water]", "what_changes": "the inhibitor"}, {"series": "Selective deposition: a molecule's loss from a layer of BuSH [butanethiol] on amorphous Ta₂O₅ with 4.7 OH per nm², by each co-reactant", "what_changes": "the co-reactant"}], "method": {"slab": "The slab was cut from a glass that the learned potential PET-MAD-S 1.6 quenched from the melt, and that r²SCAN+rVV10 relaxed to zero stress. Its lower part is held, and carries three split water molecules. That potential placed the water, and annealed the slab, and r²SCAN+rVV10 then chose among several forms. It carries a layer of C₄H₉S from BuSH, held by S–Ta bonds, in place of some of the face's OH (BuSH + OH* → C₄H₉S* + H₂O), with 4 in the cell, or 3.1 per nm². Learned potentials proposed that packing, and it's full by our own criterion. For each sort of loss up to three molecules were tried, from the half that the potential finds better held (or the nearest pairs, for a disulfide), and the easiest is given. A weaker one may go sooner, and the last ones later. For this record DFT relaxed all but the 49 held atoms of the slab's 150 (Ta₂₄C₁₆H₄₄S₄O₆₂), in a periodic cell of 11.13 by 11.42 Å at 92° (1.27 nm²) that is 32.5 Å high.", "dft": "Plane-wave PAW DFT, with a cutoff of 540 eV (around which the plane waves fade out), the Γ point alone, Gaussian smearing of 0.01 eV and a dipole correction. Each gas is one molecule in a box, at the same cutoff. Structures were converged on r²SCAN+rVV10's own forces, to 0.03 eV/Å unless a doubt says otherwise, by our optimiser, in which a learned potential only chooses the next point. Each energy is then a single point with a search for lower electronic states, magnetic ones included. The values in HSE06-D3(BJ), optB88-vdW, rev-vdW-DF2 and ωB97M-V are such single points on r²SCAN+rVV10's structures, and not those methods' own minima or saddles.", "search_for_poses": "The bound state is the lowest unreacted one that the searches for reactions met, so only places near the reacting sites were tried.", "search_for_reactions": "The sorts of reaction were chosen by rule, from the molecule's groups and the face's sites. Each was searched with the potential PET-MAD (PET-MAD-S 1.6, learned from r²SCAN without spin), with D3(BJ) added, from many docked starts at a few sites of each kind, by climbing from half-made bonds and by driving them. DFT followed the likeliest paths of the likeliest sorts, going by their tops and by how firmly their products are held. A product is its own path's, and a lower one may lie at another site. A saddle has a negative curvature in DFT, and was followed down on both sides. No barrier was searched for between the gas, the bound state and a path's own start. A lower path, or another reaction altogether, may exist.", "warnings": "The optimiser's points go through the program's interface for dynamics, which can warn of a trajectory's energy whenever the search jumps to an unrelated structure. A real change of electronic state at a given structure shows against its single point, and is then listed as a doubt.", "states": "All of these are r²SCAN+rVV10's, unless a key names another method. An atom's number is its place in the cell, and a bonded neighbour is any atom within about 1.3 times the sum of the covalent radii, which at a saddle can be a mere contact. Energies count from the surface before the step, with any arriving gas far away. An imaginary wavenumber is from DFT's curvature along a direction that the optimiser's model gave, so its size is a lower limit. A slab's gap and edges are those of the whole thin slab at its k-points, surface states and underside included, so they aren't the material's own. Where a molecule has no bound empty level, its LUMO is a state of its box. The dipole is the whole cell's, and is positive where its positive end is on top. Lists of vibrations hold the other atoms still, and so can give a smaller imaginary one. Positions are those of the molecule and the atoms that hold it, with the vacuum along +z."}, "known_errors": ["This method's transition states missed our check against measurements: r²SCAN+rVV10 put 18 of 19, mostly of small molecules on silicon and metals, lower against the gas than experiments do, and was off by 0.38 eV on average (76% of their mean size, or 3.7 decades in a rate at 250 °C), and rev-vdW-DF2 by 0.30 eV (59%). A second check judged r²SCAN+rVV10's mean errors by pass marks that we fixed beforehand. Its measurements are mostly of small molecules, and its desorptions mostly of weakly bound ones, near 200 K. The 55 free-energy barriers to desorption from metals were 22% off, mostly too high, which passes, but is no better than guessing one value for all (rev-vdW-DF2 was 30% off, mostly too low, and misses). Without Au and Ag r²SCAN+rVV10's error is 32%, which would miss. The 31 on bare oxides and graphite were 18% off, which passes (rev-vdW-DF2 was 29% off, and misses). The 20 prefactors of desorption were 1.5 decades off, mostly too high, which only just passes, but is no better than guessing one value for all. The 16 free-energy barriers to a first reaction on metals were 26% off, mostly too low, which misses (rev-vdW-DF2 was 26% off, mostly too low, and misses). The 14 free-energy barriers to a layer's decomposition on metals were 51% off, mostly too high, which misses, and is no better than guessing one value for all (rev-vdW-DF2 was 50% off, and misses). The worst was four times too high, in a perfect layer that left its fragments no free site, and 3 more layers gave no value. The 10 chances that a precursor reacts at a collision were 4.2 decades off, too high in 8, which misses, and is no better than guessing one value for all (rev-vdW-DF2 was 4.0 decades off, too high in 8, and misses). About half of those references are our estimates from the dose that saturates a face, whereas the calculation is for its best site. The 12 chances that H₂ or CH₄ reacts at a collision with a metal were 1.6 decades off, too high in 12, which passes (rev-vdW-DF2 was 1.0 decades off, too high in 10, and passes). The 43 full layers' densities were 27% off, which misses. On metals the outcome was right for 42 of 43 molecules that react on heating, and 18 of 27 that leave whole, which misses. Another 5 of its slowest cases hadn't ended. No rate was checked for a precursor of Mo, Ru or Hf, on a native oxide, or for any precursor on a layer.", "Outside the rates, energies are electronic ones, extrapolated to no smearing, with no zero-point, thermal or entropy terms and no spin–orbit coupling. They hold for this slab and coverage, and the slab's size wasn't varied for this case.", "The layer is one small, perfect patch, and its neighbours' rearranging adds noise to every energy. A molecule beside a gap, a step or an earlier loss may go much sooner. One that has made further bonds to the face or to its neighbours, which this layer leaves out, may go much later.", "These are calculated steps on ideal slabs, and no forecast of whether or where a film grows, even where the methods agree. A rule that we built on such steps called 22 of 50 published cases of selective deposition rightly (44%), where always saying “no selectivity” gets 25.", "The Ta₂O₅ slab isn't in its lowest form. The values here count from the slab as it was prepared, unless they say otherwise."], "doubts": ["This is one patch of 1.3 nm² of one glass, whose sites differ from each other and from other patches'."], "binding": {"value": {"quantity": "adsorption energy, which is negative where it binds. With its sign turned it's the barrier to desorption, if none lies in the way of adsorption", "eV": {"r²SCAN+rVV10": -0.92, "HSE06-D3(BJ)": -0.78, "optB88-vdW": -0.82, "rev-vdW-DF2": -0.76, "ωB97M-V": -0.88}, "agreement": "The slab's 5 methods with dispersion agree on the sign, and span 0.16 eV, or 17% of r²SCAN+rVV10's value."}, "held_by": "1 bond between its O and the face's Ta and 2 hydrogen bonds between its H and the face's S", "shortest_distances_Å": {"its O to the face's Ta": 2.23, "its H to the face's S": 2.14}, "its_most_stretched_bond": "O–H, by 5%", "states": {"the surface alone": {"bonded_neighbours_Å": {"Ta72": "O56 1.88, O68 1.89, O66 1.91, O63 2.04, S113 2.36", "S99": "C98 1.83, Ta76 2.45"}, "bader_charges_e": {"Ta72": 2.81, "S99": -0.52}, "gap_eV": {"r²SCAN+rVV10": 2.09, "HSE06-D3(BJ)": 2.85}, "band_edges_from_the_vacuum_eV": {"r²SCAN+rVV10": {"highest_filled": -5.35, "lowest_empty": -3.27}, "HSE06-D3(BJ)": {"highest_filled": -5.82, "lowest_empty": -2.97}}, "dipole_e_Å": 0.18}, "the free molecule": {"bonded_neighbours_Å": {"O151": "H152 0.96, H153 0.96", "H153": "O151 0.96"}, "bader_charges_e": {"O151": -1.13, "H153": 0.57}, "homo_lumo_gap_eV": {"r²SCAN+rVV10": 7.22, "HSE06-D3(BJ)": 7.97}}, "the bound molecule": {"bonded_neighbours_Å": {"Ta72": "O68 1.92, O66 1.93, O56 1.93, O63 2.04, O151 2.23, S113 2.44", "S99": "C98 1.83, Ta76 2.57", "O151": "H152 0.97, H153 1.01, Ta72 2.23", "H153": "O151 1.01"}, "bader_charges_e": {"Ta72": 2.9, "S99": -0.58, "O151": -1.24, "H153": 0.61, "sum over the atoms from the gas": -0.01}, "gap_eV": {"r²SCAN+rVV10": 2.24, "HSE06-D3(BJ)": 3.03}, "dipole_e_Å": 0.14}}, "vibrations": {"method": "r²SCAN+rVV10, harmonic, with imaginary wavenumbers written as negative", "moving_atoms": "H2O", "zero_point_energy_less_the_reactants_eV": 0.09, "wavenumbers_per_cm": [3709, 2898, 1559, 782, 651, 488, 363, 249, 145]}, "positions_Å": "O56 9.33 3.12 14.77; O63 8.34 5.75 15.26; O66 6.42 4.21 15.18; O68 7.38 2.18 16.52; Ta72 8.11 3.89 16.06; Ta76 12.81 5.80 14.06; C98 13.44 3.04 16.41; S99 13.15 4.85 16.43; S113 7.61 4.69 18.31; O151 10.13 4.27 16.93; H152 10.06 4.72 17.79; H153 11.05 4.46 16.57"}, "reactions": [{"sort": "the group's replacement by the co-reactant", "equation": "C₄H₉S* + H₂O → BuSH + OH*", "reacting_bonds": {"where_the_path's_search_began": "at a Ta atom bonded to four O and one S, for the first molecule that was tried", "bonds_to_form": ["H152–S113", "O151–Ta72"], "bonds_to_break": ["O151–H152"], "bonds_free_to_break_or_stay": ["S113–Ta72"]}, "outcome": "One saddle was found on the path.", "values": [{"quantity": "barrier, from the bound molecule to the highest saddle", "eV": {"r²SCAN+rVV10": 0.61, "HSE06-D3(BJ)": 0.69, "optB88-vdW": 0.57, "rev-vdW-DF2": 0.56, "ωB97M-V": 0.72}, "agreement": "The slab's 5 methods with dispersion span 0.16 eV, or 26% of r²SCAN+rVV10's value."}, {"quantity": "energy of the highest saddle, from the reactants apart", "eV": {"r²SCAN+rVV10": -0.3, "HSE06-D3(BJ)": -0.09, "optB88-vdW": -0.25, "rev-vdW-DF2": -0.2, "ωB97M-V": -0.17}, "agreement": "The slab's 5 methods with dispersion agree on the sign, and span 0.21 eV, or 70% of r²SCAN+rVV10's value."}, {"quantity": "reaction energy with all the products on the surface, from the reactants apart", "eV": {"r²SCAN+rVV10": -0.76, "HSE06-D3(BJ)": -0.59, "optB88-vdW": -0.74, "rev-vdW-DF2": -0.64, "ωB97M-V": -0.79}, "agreement": "The slab's 5 methods with dispersion agree on the sign, and span 0.20 eV, or 26% of r²SCAN+rVV10's value."}, {"quantity": "reaction energy with the by-product in the gas, from the reactants apart", "eV": {"r²SCAN+rVV10": 0.08, "HSE06-D3(BJ)": 0.26, "optB88-vdW": 0.24, "rev-vdW-DF2": 0.1, "ωB97M-V": 0.09}, "agreement": "The slab's 5 methods with dispersion agree on the sign, and span 0.18 eV, about a value near zero."}, {"quantity": "desorption energy of the by-product, which includes the surface's relaxation afterwards, with no barrier searched for", "eV": {"r²SCAN+rVV10": 0.83, "HSE06-D3(BJ)": 0.84, "optB88-vdW": 0.98, "rev-vdW-DF2": 0.74, "ωB97M-V": 0.88}, "agreement": "The slab's 5 methods with dispersion agree on the sign, and span 0.24 eV, or 29% of r²SCAN+rVV10's value."}], "states": [{"state": "the path's start", "is": "a minimum", "energy_eV": -0.92, "lengths_Å": {"H152–S113": 2.51, "O151–Ta72": 2.23, "O151–H152": 0.97, "S113–Ta72": 2.44}, "bonded_neighbours_Å": {"Ta72": "O68 1.92, O66 1.93, O56 1.93, O63 2.04, O151 2.23, S113 2.44", "S113": "C112 1.84, Ta72 2.44", "O151": "H152 0.97, H153 1.01, Ta72 2.23", "H152": "O151 0.97"}, "bader_charges_e": {"Ta72": 2.9, "S113": -0.56, "O151": -1.24, "H152": 0.62, "sum over the atoms from the gas": -0.01}, "gap_eV": {"r²SCAN+rVV10": 2.24, "HSE06-D3(BJ)": 3.03}, "dipole_e_Å": 0.14}, {"state": "the saddle", "is": "a saddle", "energy_eV": -0.3, "lengths_Å": {"H152–S113": 1.55, "O151–Ta72": 2.07, "O151–H152": 1.31, "S113–Ta72": 2.64}, "angles_deg": {"O151–H152–S113": 138, "Ta72–S113–H152": 65, "H152–O151–Ta72": 89, "S113–Ta72–O151": 68}, "imaginary_wavenumber_per_cm": 968, "bonded_neighbours_Å": {"Ta72": "O56 1.88, O68 1.91, O66 1.94, O63 2.05, O151 2.07, S113 2.64", "S113": "H152 1.55, C112 1.84, Ta72 2.64", "O151": "H153 0.97, Ta72 2.07", "H152": "S113 1.55"}, "bader_charges_e": {"Ta72": 2.95, "S113": -0.46, "O151": -1.22, "H152": 0.42}, "gap_eV": {"r²SCAN+rVV10": 2.16, "HSE06-D3(BJ)": 2.93}, "dipole_e_Å": 0.19}, {"state": "the path's end", "is": "a minimum", "energy_eV": -0.76, "lengths_Å": {"H152–S113": 1.34, "O151–Ta72": 1.92, "O151–H152": 2.49, "S113–Ta72": 2.77}, "bonded_neighbours_Å": {"Ta72": "O56 1.86, O151 1.92, O68 1.93, O66 2.00, O63 2.05, S113 2.77", "S113": "H152 1.34, C112 1.83, Ta72 2.77", "O151": "H153 0.97, Ta72 1.92", "H152": "S113 1.34"}, "bader_charges_e": {"Ta72": 2.98, "S113": -0.05, "O151": -1.21, "H152": 0.02}, "gap_eV": {"r²SCAN+rVV10": 2.17, "HSE06-D3(BJ)": 2.94}, "dipole_e_Å": 0.36}, {"state": "the surface after the step", "is": "a minimum", "lengths_Å": {"O151–Ta72": 1.88}, "bonded_neighbours_Å": {"Ta72": "O56 1.87, O151 1.88, O68 1.90, O66 1.92, O63 2.07", "O151": "H153 0.96, Ta72 1.88"}, "bader_charges_e": {"Ta72": 2.99, "O151": -1.19}, "gap_eV": {"r²SCAN+rVV10": 2.11, "HSE06-D3(BJ)": 2.88}, "band_edges_from_the_vacuum_eV": {"r²SCAN+rVV10": {"highest_filled": -5.52, "lowest_empty": -3.41}, "HSE06-D3(BJ)": {"highest_filled": -5.99, "lowest_empty": -3.11}}, "dipole_e_Å": 0.06}, {"state": "the leaving gas", "is": "a molecule of C₄H₁₀S", "lengths_Å": {"H152–S113": 1.34}, "bonded_neighbours_Å": {"S113": "H152 1.34, C112 1.82", "H152": "S113 1.34"}, "bader_charges_e": {"S113": 0.0, "H152": -0.06}, "homo_lumo_gap_eV": {"r²SCAN+rVV10": 5.38, "HSE06-D3(BJ)": 5.77}}], "vibrations_at_its_top": {"method": "r²SCAN+rVV10, harmonic, with imaginary wavenumbers written as negative", "moving_atoms": "C4H11OSTa", "zero_point_energy_less_the_reactants_eV": -0.05, "wavenumbers_per_cm": [3633, 3101, 3089, 3084, 3060, 3042, 3034, 3011, 3004, 2996, 1502, 1491, 1487, 1474, 1460, 1418, 1395, 1381, 1343, 1321, 1305, 1253, 1227, 1141, 1101, 1079, 1061, 1023, 921, 906, 785, 774, 735, 711, 572, 503, 411, 390, 338, 278, 265, 232, 228, 199, 178, 168, 154, 133, 125, 93, 70, 61, 44, -967]}, "positions_Å": {"the saddle": "O56 9.31 3.10 14.73; O63 8.34 5.73 15.24; O66 6.42 4.21 15.21; O68 7.38 2.18 16.56; Ta72 8.15 3.84 16.00; C109 9.65 0.33 20.57; C110 8.36 1.10 20.35; C111 8.61 2.41 19.60; C112 7.34 3.21 19.41; S113 7.58 4.74 18.42; H114 10.16 0.16 19.62; H115 10.34 0.89 21.21; H116 9.47 -0.64 21.04; H117 7.87 1.31 21.31; H118 7.65 0.50 19.77; H119 9.35 3.01 20.15; H120 9.06 2.17 18.63; H121 6.93 3.55 20.37; H122 6.57 2.62 18.90; O151 9.86 4.23 17.11; H152 9.10 4.66 18.09; H153 10.71 4.58 16.81", "the surface after the step": "O56 9.36 3.14 14.78; O63 8.34 5.68 15.18; O66 6.33 4.25 15.28; O68 7.31 2.15 16.56; Ta72 8.06 3.79 15.96; O151 8.72 4.35 17.63; H153 9.08 5.21 17.88"}}], "rates": {"about": "Rates are by transition-state theory, from each named method's energies on r²SCAN+rVV10's structures, with a value for each temperature. The spread is the range of the methods' logarithms. rev-vdW-DF2 and optB88-vdW are close kin, so their agreement shows little. Gases are ideal, with their translation, rigid rotation, symmetry number and spin. Calculated vibrations are r²SCAN+rVV10's harmonic ones, of the whole molecule and of the surface's light atoms that it engages. A small imaginary one counts as real, and any under 50 cm⁻¹ is raised to that. Every site is taken to cover 0.2 nm², to match the calculated one, to ignore its neighbours and to trap each molecule that strikes it while it's empty. Desorption follows from that by detailed balance. “At once” marks a constant over kT/h, about 10¹³ s⁻¹, where this theory fails and no spread is given. A reaction's rate is how fast an unreacted site is converted for good, if that were its only reaction. A layer's group that leaves as a molecule counts as lost only once it's in the gas. The rate includes the wait for a molecule, so it can't exceed the collisions, and methods that all reach that limit may still differ on the barrier. Tunnelling, other conformers and a weakly bound molecule's free gliding are left out, so the spread isn't the whole error. These are single steps on an ideal face, and not rates of growth.", "celsius": [150, 250, 350, 450], "gas_pressure_Pa": 10, "log10_collisions_with_a_site_per_second": [4.8, 4.7, 4.7, 4.7], "the_whole_molecule": {"vibrations": "calculated", "entropy_of_adsorption_J_per_mol_K_at_250_C_and_1_bar": -157, "desorption": {"log10_prefactor_per_second_at_250_C": 16.7, "arrhenius_activation_energy_eV_at_250_C": {"r²SCAN+rVV10": 0.84, "rev-vdW-DF2": 0.69, "optB88-vdW": 0.74, "HSE06-D3(BJ)": 0.7, "ωB97M-V": 0.8}, "log10_rate_constant_per_second": {"r²SCAN+rVV10": [6.7, 8.6, 9.9, 10.8], "rev-vdW-DF2": [8.5, 10.1, 11.1, 11.9], "optB88-vdW": [7.8, 9.5, 10.7, 11.5], "HSE06-D3(BJ)": [8.4, 10.0, 11.0, 11.8], "ωB97M-V": [7.1, 9.0, 10.2, 11.1], "spread": [1.8, 1.5, 1.2, 1.1]}}, "log10_share_of_sites_taken_if_it_did_not_react": {"r²SCAN+rVV10": [-1.9, -3.9, -5.2, -6.2], "rev-vdW-DF2": [-3.7, -5.4, -6.4, -7.2], "optB88-vdW": [-3.1, -4.8, -6.0, -6.8], "HSE06-D3(BJ)": [-3.6, -5.2, -6.3, -7.1], "ωB97M-V": [-2.3, -4.2, -5.5, -6.4], "spread": [1.8, 1.5, 1.2, 1.0]}}, "reactions": [{"equation": "C₄H₉S* + H₂O → BuSH + OH*", "vibrations": "calculated", "over_its_transition_state_from_the_bound_molecule": {"log10_prefactor_per_second_at_250_C": 13.0, "arrhenius_activation_energy_eV_at_250_C": {"r²SCAN+rVV10": 0.49, "rev-vdW-DF2": 0.44, "optB88-vdW": 0.45, "HSE06-D3(BJ)": 0.57, "ωB97M-V": 0.6}, "log10_rate_constant_per_second": {"r²SCAN+rVV10": [7.1, 8.2, 9.0, 9.5], "rev-vdW-DF2": [7.7, 8.7, 9.4, 9.9], "optB88-vdW": [7.6, 8.6, 9.3, 9.8], "HSE06-D3(BJ)": [6.2, 7.5, 8.4, 9.0], "ωB97M-V": [5.8, 7.2, 8.1, 8.8], "spread": [1.9, 1.5, 1.3, 1.1]}}, "log10_reverse_rate_constant_per_second": {"r²SCAN+rVV10": [8.0, 8.8, 9.4, 9.9], "rev-vdW-DF2": [8.1, 9.0, 9.5, 10.0], "optB88-vdW": [7.6, 8.5, 9.2, 9.6], "HSE06-D3(BJ)": [7.5, 8.5, 9.1, 9.6], "ωB97M-V": [5.9, 7.2, 8.1, 8.7], "spread": [2.2, 1.8, 1.4, 1.3]}, "desorption_of_its_by_product": {"log10_prefactor_per_second_at_250_C": 18.3, "arrhenius_activation_energy_eV_at_250_C": {"r²SCAN+rVV10": 0.71, "rev-vdW-DF2": 0.62, "optB88-vdW": 0.85, "HSE06-D3(BJ)": 0.72, "ωB97M-V": 0.76}, "log10_rate_constant_per_second": {"r²SCAN+rVV10": [9.8, 11.4, 12.5, "at once"], "rev-vdW-DF2": [10.9, 12.3, "at once", "at once"], "optB88-vdW": [8.1, 10.0, 11.3, 12.3], "HSE06-D3(BJ)": [9.6, 11.3, 12.4, "at once"], "ωB97M-V": [9.2, 10.9, 12.1, 12.9], "spread": [2.8, 2.3, null, null]}}, "log10_chance_that_a_colliding_molecule_reacts_before_it_leaves": {"r²SCAN+rVV10": [-0.2, -0.6, -1.0, -1.3], "rev-vdW-DF2": [-0.9, -1.4, -1.8, -2.0], "optB88-vdW": [-0.6, -1.0, -1.4, -1.7], "HSE06-D3(BJ)": [-2.2, -2.5, -2.7, -2.8], "ωB97M-V": [-1.3, -1.8, -2.1, -2.3], "spread": [2.0, 1.9, 1.7, 1.5]}, "log10_rate_per_site_per_second": {"r²SCAN+rVV10": [4.6, 4.2, 3.7, 3.3], "rev-vdW-DF2": [3.9, 3.3, 2.9, 2.7], "optB88-vdW": [4.2, 3.7, 3.3, 3.0], "HSE06-D3(BJ)": [2.6, 2.3, 2.0, 1.9], "ωB97M-V": [3.5, 3.0, 2.6, 2.4], "spread": [2.0, 1.9, 1.7, 1.4]}}]}, "run_times": ["r²SCAN+rVV10 relaxation, with the learned potential PET-MAD choosing the steps, 5 runs (138 to 153 atoms): 80 to 230 s each on 16 vCPUs (AMD EPYC).", "r²SCAN+rVV10 single point, with a search for lower electronic states, 8 runs (138 to 153 atoms): 140 to 215 s each on 16 vCPUs (AMD EPYC).", "r²SCAN+rVV10 relaxation of a molecule in the DFT code, with the learned potential PET-MAD choosing the steps, 2 runs (3 to 15 atoms): 14 to 52 s each on 8 vCPUs (AMD EPYC).", "r²SCAN+rVV10 single point of a molecule in the DFT code, with a search for lower electronic states, 2 runs (3 to 15 atoms): 15 to 49 s each on 8 vCPUs (AMD EPYC).", "search for the step's paths with the learned potential PET-MAD and D3(BJ) (153 atoms): 5,183 s on 32 vCPUs (AMD EPYC).", "r²SCAN+rVV10 search for saddles and their ends in the DFT code, with the learned potential PET-MAD choosing the steps (153 atoms): 949 s on 16 vCPUs (AMD EPYC).", "anneals by molecular dynamics, and relaxations with a learned potential, and not DFT (138 atoms): 20 s on one shared H100.", "rev-vdW-DF2 single point of a molecule in the DFT code, with a search for lower electronic states, 2 runs (3 to 15 atoms): 9 to 37 s each on 8 vCPUs (AMD EPYC).", "optB88-vdW single point of a molecule in the DFT code, with a search for lower electronic states, 2 runs (3 to 15 atoms): 16 to 66 s each on 8 vCPUs (AMD EPYC, Intel Xeon).", "HSE06-D3(BJ) single point of a molecule in the DFT code, with a search for lower electronic states, 2 runs (3 to 15 atoms): 10 to 83 s each on 8 vCPUs (AMD EPYC, Intel Xeon).", "ωB97M-V single point of a molecule in the DFT code, with a search for lower electronic states, 2 runs (3 to 15 atoms): 44 to 116 s each on 8 vCPUs (AMD EPYC).", "rev-vdW-DF2 single point, with a search for lower electronic states (150 atoms): 89 s on 16 vCPUs (AMD EPYC).", "optB88-vdW single point, with a search for lower electronic states (150 atoms): 107 s on 16 vCPUs (AMD EPYC).", "HSE06-D3(BJ) single point, with a search for lower electronic states (150 atoms): 20 s on one H200.", "ωB97M-V single point, with a search for lower electronic states (150 atoms): 51 s on one H200.", "rev-vdW-DF2 single points on 4 structures in the DFT code, with a search for lower electronic states (153 atoms): 333 s on 16 vCPUs (AMD EPYC).", "optB88-vdW single points on 4 structures in the DFT code, with a search for lower electronic states (153 atoms): 291 s on 16 vCPUs (AMD EPYC).", "HSE06-D3(BJ) single points on 4 structures in the DFT code, with a search for lower electronic states (153 atoms): 97 s on one H200.", "ωB97M-V single points on 4 structures in the DFT code, with a search for lower electronic states (153 atoms): 209 s on one H200.", "r²SCAN+rVV10 force constants by finite differences in the DFT code, 9 runs (138 to 153 atoms): 209 to 1,446 s each on 16 vCPUs (AMD EPYC).", "r²SCAN+rVV10 force constants by finite differences in the DFT code, 2 runs (3 to 15 atoms): 57 to 640 s each on 8 vCPUs (AMD EPYC)."]}